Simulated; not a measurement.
{"step": "AlF3* → AlF2* + F*", "face": "Mo(111)", "about": "Part of a network of reactions for the thermal atomic layer deposition of Mo on itself. The slab was cut from the crystal at rev-vdW-DF2's lattice (a = 3.149 Å), and is 9.7 Å thick, with its lowest 50% of atoms held. In rev-vdW-DF2 its surface energy is 8% above that of the lowest face that was tried, (110). In rev-vdW-DF2's tests of this slab with Cl, CO and an adatom, a finer k-mesh than the energies' moved an energy of adsorption by up to 0.03 eV (1.5%), a wider cell (where the site was the same) by 0.010 eV (0.6%), and more held layers by 0.06 eV (3.7%), where the percentages are of those energies' mean size.", "method": "Plane-wave PAW DFT in our DFT code. rev-vdW-DF2 made the structures and vibrations, from starts that learned potentials proposed, and r²SCAN+rVV10, optB88-vdW and RPBE are single points on those structures. optB88-vdW is close kin to rev-vdW-DF2, so their agreement shows little, and RPBE has no dispersion, so it binds large fragments too weakly. A star marks what is adsorbed. Each fragment is alone in its cell on a clean face, where a film that grows is crowded and rough. Energies are electronic, with no zero-point energy unless they say so. The slab is Mo84, with its lowest 42 atoms held, in a cell of 1.20 nm² by 25 Å, with a dipole correction. Its k-mesh is 2×2 shifted for structures and 3×3 shifted for energies, which are extrapolated from a Gaussian smearing of 0.2 eV. Each energy had a search for lower electronic states. rev-vdW-DF2's also tested for a magnet, and the other methods have spin only where it found one. Wavenumbers are with the slab held still, so by the reduced mass the stretch of a bond to one of its atoms is too low, by up to about half where that atom is much the lighter. Reactants and products are each at their lowest found, and apart, from runs that aren't among those timed here. Free molecules and solids were relaxed in rev-vdW-DF2 too, in cells and meshes of their own, and each method has one cutoff for them and the slab. Atoms count as bonded within 1.22 times the sum of their covalent radii plus 0.1 Å, and hollows of different stacking aren't told apart.", "search": "The learned potential PET-MAD began 18 scans and 40 guesses with the bonds half made, and refined the lowest, which it also tried at 24 other places. Another learned potential climbed from 32 copies of the lowest tops. DFT tried 2 of the lowest paths, and a lower one may exist. Moves between sites and conformers are taken to be faster than the step. One calculator jumped between all these structures, which is the likely cause of any warning on its trajectory's energy.", "known_errors": ["Against 15 barriers of small molecules on Ru, Rh, Ir and NiAl, derived from measurements (three are those of functionals that match molecular beams, one of them RPBE), the mean absolute error was 0.41 eV (46% of the mean size) in rev-vdW-DF2, 0.50 (55%) in r²SCAN+rVV10, 0.35 (39%) in optB88-vdW and 0.16 (18%) in RPBE. On average rev-vdW-DF2 put the 7 from the gas 0.56 eV (77%) too low, the 5 splittings on the surface 0.29 eV (31%) too low and the 3 recombinations 0.28 eV (22%) too high. In rev-vdW-DF2, 29 differences between them of over 0.2 eV (0.87 on average) were 58% off, and 86% had the right sign. So rev-vdW-DF2 missed our pass mark (0.2 eV and 25%, with differences under 50% off and 85% right in sign). RPBE met it. Trends between faces are barely tested. No measured case had a halogen, a precursor or a large ligand, or was on Mo or a silicide.", "In all 26 whole reactions that were checked against tabulated enthalpies (of metal halides, carbonyls and RuO₄), all four methods put the way from the gaseous precursor to the film too far uphill, by a mean 1.6 to 1.9 eV a molecule (47% to 57% of the mean size). Their spread doesn't show this error, and how it's shared among the steps is unknown.", "A random 162 steps were searched again on PET-MAD alone, about three times as hard and from another seed. In rev-vdW-DF2 its top was over 0.1 eV lower (about 14% of a typical barrier) in 24, and that much higher in 11. Only 10 of the lower ones were converged saddles that lead to the products, and those were at most 0.5 eV lower.", "As a test of the program alone, VASP made r²SCAN+rVV10 single points on the same structures for 1099 steps of smaller fragments without spin. Its barriers differed from our DFT code's by a mean 0.004 eV (0.6% of their mean size), and by at most 0.03."], "outcome": "The top is a saddle that was converged on DFT's forces, with a negative curvature along its mode. DFT relaxations from its two sides gave the structures before and after it. Those could stop at 0.05 eV/Å, so either may be a shelf and no true minimum.", "top_above_the_reactants_eV": {"rev-vdW-DF2": 0.88, "r²SCAN+rVV10": 1.03, "optB88-vdW": 0.89, "RPBE": 0.79, "range": "0.24 eV, 27% of their mean size (0.15 eV without RPBE)"}, "top_above_the_free_molecule_eV": {"rev-vdW-DF2": -2.36, "r²SCAN+rVV10": -2.8, "optB88-vdW": -2.31, "RPBE": -1.73, "range": "1.07 eV, 47% of their mean size (0.49 eV without RPBE)", "signs": "agree"}, "reaction_energy_eV": {"rev-vdW-DF2": 0.57, "r²SCAN+rVV10": 0.73, "optB88-vdW": 0.59, "RPBE": 0.44, "range": "0.29 eV, 50% of their mean size (0.16 eV without RPBE)", "signs": "agree"}, "rates": {"about": "By transition-state theory, at kT/h over the highest in free energy of the top and the two sides, with no tunnelling, diffusion or count of equivalent paths. Where two fragments meet, a constant is per site, and is to be multiplied by both coverages. The adsorbate's atoms vibrate harmonically on a rigid slab, with imaginary modes and those under 50 cm⁻¹ raised to that, which understates the entropy of what is loosely bound.", "°C": [200, 300, 400], "forward": {"rev-vdW-DF2_zero_point_change_to_the_top_eV": -0.03, "rev-vdW-DF2_prefactor_over_the_top_at_300_°C_per_s": "1.0e+13", "log10_rate_constant_per_s": {"rev-vdW-DF2": [3.9, 5.5, 6.7], "r²SCAN+rVV10": [2.4, 4.2, 5.6], "optB88-vdW": [3.8, 5.4, 6.6], "RPBE": [4.9, 6.3, 7.3], "range": [2.5, 2.1, 1.7], "range_without_RPBE": [1.5, 1.3, 1.1]}}, "backward": {"rev-vdW-DF2_zero_point_change_to_the_top_eV": -0.01, "rev-vdW-DF2_prefactor_over_the_top_at_300_°C_per_s": "2.5e+12", "log10_rate_constant_per_s": {"rev-vdW-DF2": [9.2, 9.8, 10.2], "r²SCAN+rVV10": [9.3, 9.8, 10.2], "optB88-vdW": [9.2, 9.8, 10.2], "RPBE": [8.7, 9.4, 9.8], "range": [0.6, 0.4, 0.4], "range_without_RPBE": [0.1, 0.0, 0.0]}}, "from_the_gas": {"about": "Of an ideal gas that is trapped at every collision, and then either leaves or takes this step, on 15 sites a nm².", "collisions_per_site_and_s_at_10_Pa": [8800.0, 8000.0, 7400.0], "log10_chance_per_collision": {"rev-vdW-DF2": [0.0, 0.0, 0.0], "r²SCAN+rVV10": [0.0, 0.0, 0.0], "optB88-vdW": [0.0, 0.0, 0.0], "RPBE": [0.0, 0.0, 0.0], "range": [0.0, 0.0, 0.0], "range_without_RPBE": [0.0, 0.0, 0.0]}}}, "in_rev-vdW-DF2": {"apart": {"AlF3*": "Al to 7 Mo; F to 1 Mo (×3)", "AlF2*": "Al to 7 Mo; F to 1 Mo (×2)", "F*": "F to 1 Mo"}, "along_the_path": {"before": {"eV_against_the_top_on_the_structures_mesh": -0.87, "parting_Al1–F2_Å": 1.77, "bonded": "Al to 7 Mo; F to 1 Mo (×3)"}, "top": {"eV_against_the_top_on_the_structures_mesh": 0.0, "parting_Al1–F2_Å": 3.62, "bonded": "Al to 7 Mo; F to 1 Mo (×3)"}, "after": {"eV_against_the_top_on_the_structures_mesh": -0.3, "parting_Al1–F2_Å": 4.19, "bonded": "Al to 7 Mo; F to 2 Mo; F to 1 Mo (×2)"}}, "at_the_top": {"bonds_to_the_slab_Å": {"Al1–Mo(s)": [2.64, 2.78, 2.84, 2.85, 3.11, 3.12, 3.17], "F2–Mo(s)": [1.93], "F3–Mo(s)": [2.23], "F4–Mo(s)": [2.23]}, "own_bonds_Å": {"Al1–F3": 1.78, "Al1–F4": 1.78}, "bader_charge_e": -0.83, "bader_charges_e": {"Al1": 1.55, "F2": -0.67, "F3": -0.86, "F4": -0.86}, "work_function_eV": {"clean": 4.27, "with_it": 4.78}, "d_band_centre_of_the_bonded_atoms_when_clean_eV": -0.17, "largest_move_of_a_slab_atom_Å": 0.18, "wavenumbers_cm-1": "70i 89 105 124 140 178 224 226 301 509 555 577", "structure_Å": "Al1 0.00 0.00 1.11; F2 -1.18 3.34 1.85; F3 -1.06 -1.12 2.01; F4 1.52 -0.22 2.01; Mo(s) 0.01 0.00 -1.53; Mo(s) 0.84 -2.43 -0.73; Mo(s) 1.65 1.93 -0.69; Mo(s) -2.48 0.50 -0.69; Mo(s) 2.60 -0.52 0.07; Mo(s) -1.72 -2.01 0.08; Mo(s) -0.86 2.47 0.17"}}, "notes": ["No barrier was sought between the gas and its adsorbed state."], "run_times": ["a search for a fragment's poses with the learned potential PET-MAD (88 atoms): 363 s on 16 vCPUs (AMD EPYC).", "a search for a step's saddles with the learned potential PET-MAD (88 atoms): 1,405 s on 16 vCPUs (Intel Xeon).", "rev-vdW-DF2 search for a saddle and its ends in our DFT code, with the learned potential PET-MAD choosing the steps (88 atoms): 790 s on 16 vCPUs (AMD EPYC).", "rev-vdW-DF2 relaxation of a slab in our DFT code (84 atoms): 71 s on 16 vCPUs (Intel Xeon).", "rev-vdW-DF2 single point on a slab in our DFT code, with a search for lower electronic states, 3 runs (84 to 88 atoms): 55 to 929 s each on 16 vCPUs (AMD EPYC, Intel Xeon).", "r²SCAN+rVV10 single point on a slab in our DFT code, with a search for lower electronic states, 2 runs (84 to 88 atoms): 183 to 316 s each on 16 vCPUs (AMD EPYC).", "optB88-vdW single point on a slab in our DFT code, with a search for lower electronic states, 2 runs (84 to 88 atoms): 81 to 171 s each on 16 vCPUs (Intel Xeon).", "RPBE single point on a slab in our DFT code, with a search for lower electronic states, 2 runs (84 to 88 atoms): 118 to 168 s each on 16 vCPUs (Intel Xeon).", "searches for saddles and their ends with a learned potential, and not DFT (88 atoms): 24 s on one shared H100.", "rev-vdW-DF2 force constants of an adsorbate by finite differences in our DFT code (88 atoms): 340 s on 16 vCPUs (AMD EPYC)."]}